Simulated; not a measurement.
{"formula": "RbCaF3", "space_group": "Pm-3m", "property": "the elastic constants, and the bulk, shear and Young's moduli", "method": {"name": "small strains, starting from the crystal as relaxed in revPBE", "program": "our DFT code", "run_in": "revPBE", "as_run": ["Our DFT code strained the relaxed crystal, in revPBE."], "in_general": "The cell is strained slightly along each independent direction, its atoms are relaxed, and the elastic constants are read from the stresses, in the ground state's own method and magnetic order. The moduli are Hill's means for a dense polycrystal at 0 K. They say how a perfect crystal gives at first, and nothing of when it yields or breaks. Our DFT code, VASP or ABINIT gives the forces and stresses, and our own scripts fit the constants to them. Outside our DFT code they also relax the atoms, and they correct VASP's stress for its cutoff."}, "notes": ["Our DFT code strained the relaxed crystal, in revPBE."], "values": {"bulk_modulus_in_GPa": 41, "shear_modulus_in_GPa": 24, "Young's_modulus_in_GPa": 60}, "structure": {"cell": {"a": 4.59}, "sites": [["Rb", "1a", 0, 0, 0], ["Ca", "1b", 0.5, 0.5, 0.5], ["F", "3c", 0, 0.5, 0.5]], "relaxed_in": "revPBE", "starting_structure": "a measured one from the Crystallography Open Database"}, "notes_on_the_results": {"notes": ["Elastic constants in GPa (atoms relaxed under strains of about 1%): C₁₁ = 83.2, C₁₂ = 19.4, C₄₄ = 19.7.", "A polycrystal, by Hill's mean: bulk modulus 40.7 GPa, shear modulus 23.9 GPa, Young's modulus 60.0 GPa, Poisson's ratio 0.25."]}, "run_times": {"this_calculation": ["Our DFT code, revPBE relaxation in a fixed cell for the elastic constants, 2 runs (5 atoms, 256 k-points, 1 step): 6 s each on 4 vCPUs (Intel Xeon)."]}}